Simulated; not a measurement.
{"material": "CuAu(101) on ZrO₂(100) (polar orthorhombic hafnia structure)", "family": "metal films on oxides and halides", "design": {"metal": "CuAu(101)", "substrate": "o-ZrO2(100)"}, "interface": "CuAu(101) on ZrO₂(100) (polar orthorhombic hafnia structure)", "metal_structure": "L1₀", "model": "A clean film on a clean face, at 0 K. It is strained to a common cell with at least six of its atoms to a layer, and never to a smaller one or a multiple of that, even where the two lattices match, so it usually meets the face at many different sites. The work of adhesion is the work to part them, or twice the metal's surface energy if that is less. The contact angle follows from it by the Young–Dupré equation.", "method": "r²SCAN+rVV10 with PAW at 450 eV, in the DFT code. The learned potential PET-MAD searched for the face's reconstruction and the film's placing, and DFT relaxed the lowest that it found, with the ceramic's lower half held and the film's outer layers rigid. There is no dipole correction. Each material's crystal and surface energy, and an insulator's band edges, were calculated once beforehand, and aren't among this design's timed runs.", "check_against_measurements": {"summary": "The work of adhesion was compared with published wetting, mostly read at second hand (Harding 1970, Ogino 1973, Li 1992, Gladkikh 2015, and others). Nearly all is of liquid drops, whose works were divided by 0.78, the median ratio of the liquids' measured tensions to the calculated surface energies. On 46 pairs, changes were 0.73 J/m² off, against 0.84 for predicting none, but changes of substrate alone were no better than predicting none, and Fe, Co and Ni on silica came out about 1 J/m² too low. So the least change is supported only for a change of metal. A single contact angle, fitted to all pairs, does better, at 0.60. Pairs that reacted in the laboratory were left out, though some are allowed here, such as Ti on MgO. The angle was not scored, and the height and the barrier are unchecked. Three pairs that were found later, on Y₂O₃ and BaTiO₃, were missed by 0.4 to 0.6 J/m², and leave those figures nearly as they are. Only 16 of the listed crystals were compared, so the rest are unchecked, as are films of Sb, Bi and compounds.", "properties": {"work of adhesion": {"bar": "missed, with an error in a change of 0.73 J/m² where at most 0.45 was allowed, and 73% of signs right where 80% were needed", "least_change_taken_as_resolved": "0.8 J/m²"}}, "failed": {"a work of adhesion's change between two substrates": "an error in a change of 0.68 J/m², against a bar of 0.45 and 0.60 for predicting no change"}}, "warnings": ["The film is perfectly ordered, and none of its elements is let gather at a face. Its contact angle is only formal."], "work_of_adhesion_J_per_m2": 0.86, "work_to_part_J_per_m2": 0.86, "work_to_part_before_sides_relax_J_per_m2": 1.12, "work_to_part_by_PET_MAD_J_per_m2": 0.56, "given_back_as_sides_relax_J_per_m2": {"film": 0.11, "ceramic": 0.16}, "contact_angle_degrees": 113, "metal_surface_energy_J_per_m2": 1.41, "ceramic_surface_energy_mean_of_both_faces_J_per_m2": 1.82, "first_layer_above_highest_ceramic_atom_angstrom": 1.98, "first_layer_to_nearest_ceramic_atom": {"Au–O": {"least_angstrom": 2.42, "mean_angstrom": 2.86, "film_atoms": 4, "film_atoms_near_the_least": 1, "near_means_within_angstrom": 0.35}, "Au–Zr": {"least_angstrom": 3.09, "mean_angstrom": 3.44, "film_atoms": 4, "film_atoms_near_the_least": 1, "near_means_within_angstrom": 0.35}, "Cu–O": {"least_angstrom": 2.01, "mean_angstrom": 2.3, "film_atoms": 4, "film_atoms_near_the_least": 3, "near_means_within_angstrom": 0.35}, "Cu–Zr": {"least_angstrom": 3.09, "mean_angstrom": 3.27, "film_atoms": 4, "film_atoms_near_the_least": 4, "near_means_within_angstrom": 0.35}}, "in_the_top_angstrom_of_a_cell_of_the_bare_face": "2 O and 1 Zr", "area_angstrom2": 51.5, "film_principal_strains": [0.061, -0.0604], "angle_as_laid_between_film_shortest_in_plane_bond_and_face_shortest_repeat_degrees": 0.0, "k_mesh": [5, 3, 1], "electron_barrier_with_HSE06_edges_eV": 1.47, "ceramic_HSE06_gap_on_its_mesh_eV": 5.52, "barrier_range_over_the_middle_atoms_eV": 0.23, "barrier_definition": "The bulk's HSE06 conduction edge, lined up on the electrostatic potential at the slab's middle atoms, less the slab's r²SCAN+rVV10 Fermi level. The range is the span of those atoms' line-ups. That span is between single sites of a thin, relaxed slab, and isn't the mean's error. In 173 test designs the innermost atoms alone moved the mean by at most about 0.25 eV.", "bulk_HSE06_and_r2SCAN_edges_seconds_on_16_CPUs": 137, "crystals": ["ZrO₂ is indexed in Pca21, with a = 5.271 Å, b = 5.061 Å, c = 5.084 Å, as DFT relaxed it. It started from the Materials Project's entry mp-556605, which PET-MAD relaxed first.", "CuAu is indexed in P4/mmm, with a = 2.845 Å, c = 3.533 Å, as DFT relaxed it. It started from the Crystallography Open Database's entry 9004223, which PET-MAD relaxed first."], "structure_relaxed_by_PET_MAD": {"cell_angstrom": [[0.0, 5.084, 0.0], [-10.123, 0.0, 0.0], [0.0, 0.0, 29.786]], "elements": ["O", "O", "O", "O", "Zr", "Zr", "Zr", "Zr", "O", "O", "O", "O", "O", "O", "O", "O", "Zr", "Zr", "Zr", "Zr", "O", "O", "O", "O", "O", "O", "O", "O", "Zr", "Zr", "Zr", "Zr", "O", "O", "O", "O", "O", "O", "O", "O", "Zr", "Zr", "Zr", "Zr", "O", "O", "O", "O", "Cu", "Cu", "Cu", "Cu", "Au", "Au", "Au", "Au", "Cu", "Cu", "Cu", "Cu", "Au", "Au", "Au", "Au", "Cu", "Cu", "Cu", "Cu", "Au", "Au", "Au", "Au", "Cu", "Cu", "Cu", "Cu", "Au", "Au", "Au", "Au"], "positions_angstrom": [[-10.093, 1.287, 5.5], [-5.031, 1.287, 5.5], [-2.561, 4.002, 5.714], [-7.622, 4.002, 5.714], [-3.847, 2.564, 6.45], [-8.908, 2.564, 6.45], [-1.223, 0.098, 6.616], [-6.284, 0.098, 6.616], [-2.308, 1.661, 7.29], [-7.37, 1.661, 7.29], [-4.948, 3.856, 7.591], [-10.01, 3.856, 7.591], [-4.946, 1.322, 8.09], [-10.007, 1.322, 8.09], [-2.267, 4.3, 8.458], [-7.329, 4.3, 8.458], [-1.218, 2.582, 9.055], [-6.279, 2.582, 9.055], [-3.898, 0.035, 9.337], [-8.959, 0.035, 9.337], [-2.884, 1.831, 9.902], [-7.946, 1.831, 9.902], [-0.193, 3.814, 10.425], [-5.254, 3.814, 10.425], [-0.193, 1.271, 10.615], [-5.254, 1.271, 10.615], [-2.862, 4.323, 11.139], [-7.942, 4.353, 11.138], [-3.894, 2.565, 11.667], [-8.945, 2.559, 11.669], [-1.186, -0.003, 11.96], [-6.278, 0.037, 11.959], [-2.291, 1.692, 12.608], [-7.29, 1.79, 12.556], [-4.942, 3.866, 12.978], [-10.03, 3.785, 12.982], [-4.936, 1.33, 13.432], [-10.006, 1.208, 13.445], [-2.28, 4.198, 13.793], [-7.4, 4.231, 13.759], [-1.244, 2.551, 14.344], [-6.314, 2.638, 14.358], [-3.862, 0.024, 14.559], [-8.953, -0.054, 14.664], [-2.64, 1.478, 15.358], [-7.647, 1.456, 15.206], [-9.965, 3.439, 15.521], [-5.182, 3.987, 15.56], [-2.43, 1.355, 17.361], [-10.076, 2.882, 17.463], [-5.136, -0.271, 17.423], [-7.682, 4.016, 17.718], [-4.901, 2.265, 17.728], [-2.482, 3.899, 17.683], [-7.528, 1.448, 17.666], [-10.077, 0.339, 17.568], [-3.664, 3.054, 19.901], [-11.206, 4.38, 19.855], [-6.238, 1.732, 19.895], [-8.702, 0.487, 19.848], [-3.642, 0.496, 19.755], [-11.301, 1.834, 19.735], [-6.136, 4.263, 19.828], [-8.761, 3.025, 19.852], [-2.216, 0.773, 22.07], [-9.808, 2.044, 22.07], [-4.747, 4.587, 22.07], [-7.277, 3.316, 22.07], [-4.747, 2.044, 22.07], [-2.216, 3.316, 22.07], [-7.277, 0.773, 22.07], [-9.808, 4.587, 22.07], [-3.212, 2.274, 24.286], [-10.804, 3.545, 24.286], [-5.742, 1.002, 24.286], [-8.273, 4.816, 24.286], [-3.212, 4.816, 24.286], [-10.804, 1.002, 24.286], [-5.742, 3.545, 24.286], [-8.273, 2.274, 24.286]]}, "structure_relaxed_by_DFT": {"cell_angstrom": [[0.0, 5.084, 0.0], [-10.123, 0.0, 0.0], [0.0, 0.0, 29.786]], "elements": ["O", "O", "O", "O", "Zr", "Zr", "Zr", "Zr", "O", "O", "O", "O", "O", "O", "O", "O", "Zr", "Zr", "Zr", "Zr", "O", "O", "O", "O", "O", "O", "O", "O", "Zr", "Zr", "Zr", "Zr", "O", "O", "O", "O", "O", "O", "O", "O", "Zr", "Zr", "Zr", "Zr", "O", "O", "O", "O", "Cu", "Cu", "Cu", "Cu", "Au", "Au", "Au", "Au", "Cu", "Cu", "Cu", "Cu", "Au", "Au", "Au", "Au", "Cu", "Cu", "Cu", "Cu", "Au", "Au", "Au", "Au", "Cu", "Cu", "Cu", "Cu", "Au", "Au", "Au", "Au"], "positions_angstrom": [[-10.093, 1.287, 5.5], [-5.031, 1.287, 5.5], [-2.561, 4.002, 5.714], [-7.622, 4.002, 5.714], [-3.847, 2.564, 6.45], [-8.908, 2.564, 6.45], [-1.223, 0.098, 6.616], [-6.284, 0.098, 6.616], [-2.308, 1.661, 7.29], [-7.37, 1.661, 7.29], [-4.948, 3.856, 7.591], [-10.01, 3.856, 7.591], [-4.946, 1.322, 8.09], [-10.007, 1.322, 8.09], [-2.267, 4.3, 8.458], [-7.329, 4.3, 8.458], [-1.218, 2.582, 9.055], [-6.279, 2.582, 9.055], [-3.898, 0.035, 9.337], [-8.959, 0.035, 9.337], [-2.884, 1.831, 9.902], [-7.946, 1.831, 9.902], [-0.193, 3.814, 10.425], [-5.254, 3.814, 10.425], [-0.193, 1.271, 10.615], [-5.254, 1.271, 10.615], [-2.874, 4.343, 11.126], [-7.938, 4.359, 11.112], [-3.905, 2.564, 11.692], [-8.952, 2.567, 11.697], [-1.205, 0.016, 11.979], [-6.285, 0.036, 11.988], [-2.259, 1.757, 12.57], [-7.274, 1.806, 12.527], [-4.926, 3.866, 12.974], [-10.033, 3.808, 12.952], [-4.928, 1.32, 13.423], [-10.001, 1.226, 13.432], [-2.257, 4.256, 13.805], [-7.404, 4.234, 13.728], [-1.228, 2.586, 14.359], [-6.29, 2.652, 14.365], [-3.857, 0.034, 14.613], [-8.942, -0.028, 14.677], [-2.695, 1.571, 15.289], [-7.633, 1.476, 15.177], [-9.897, 3.426, 15.465], [-5.253, 4.03, 15.533], [-2.444, 1.432, 17.288], [-10.104, 2.939, 17.407], [-5.198, -0.226, 17.38], [-7.756, 4.12, 17.681], [-4.915, 2.303, 17.681], [-2.518, 3.978, 17.596], [-7.561, 1.539, 17.597], [-10.119, 0.4, 17.501], [-3.697, 3.135, 19.841], [-11.251, 4.469, 19.803], [-6.287, 1.803, 19.832], [-8.738, 0.533, 19.777], [-3.673, 0.57, 19.668], [-11.337, 1.922, 19.641], [-6.166, 4.324, 19.753], [-8.789, 3.067, 19.78], [-2.191, 0.729, 21.977], [-9.783, 2.0, 21.977], [-4.722, 4.542, 21.977], [-7.252, 3.271, 21.977], [-4.722, 2.0, 21.977], [-2.191, 3.271, 21.977], [-7.252, 0.729, 21.977], [-9.783, 4.542, 21.977], [-3.186, 2.229, 24.193], [-10.778, 3.5, 24.193], [-5.717, 0.958, 24.193], [-8.248, 4.771, 24.193], [-3.186, 4.771, 24.193], [-10.778, 0.958, 24.193], [-5.717, 3.5, 24.193], [-8.248, 2.229, 24.193]]}, "run_times": ["search of a film's placings with PET-MAD (80 atoms): 53 s on 16 vCPUs (Intel Xeon).", "r²SCAN+rVV10 relaxation of a slab, 5 runs (32 to 80 atoms): 34 to 281 s each on 16 vCPUs (AMD EPYC).", "r²SCAN+rVV10 levels of a slab (80 atoms): 74 s on 16 vCPUs (AMD EPYC)."]}